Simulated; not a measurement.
{"formula": "Zr4NbFe5", "space_group": "P4/mmm", "property": "Bader charges", "method": {"name": "r²SCAN, with Bader's analysis of the density", "program": "our DFT code", "known_error": "In our tests on over 100 crystals, our DFT code's and VASP's mean charges of an element differed by 0.01 e in the median, and by about 0.3 e at most, in perchlorates, where our DFT code's match a calculation with all the electrons."}, "notes": ["Sites are numbered by element in the order of the structure's list, and are given only where an element's atoms differ by 0.05 e or more.", "A Bader charge is not an oxidation state: in a salt it's usually smaller, and in an alloy it also counts how the atoms share the space.", "Our own script averages the atoms' charges, and gives any maximum of the density on a bond between two like atoms of a non-metal or metalloid to those atoms.", "Electrons between the atoms, as in an electride, count as an atom's unless the density has a maximum there.", "The remaining notes are on the crystal's structure and ground state.", "r²SCAN puts the magnetic metals Cr, Fe and Co too low in energy beside many of their compounds, so one that has been made can seem unstable, most of all where that element is among its competing phases.", "r²SCAN can give a metal moments that are too large, or that the real one lacks, and can choose the wrong order."], "caution": "The crystal's structure or ground state is in some doubt; see the notes after the results.", "structure": {"cell": {"a": 3.147, "c": 15.964}, "sites": [["Zr", "2g", 0, 0, 0.1982], ["Zr", "2g", 0, 0, 0.3993], ["Nb", "1a", 0, 0, 0], ["Fe", "1d", 0.5, 0.5, 0.5], ["Fe", "2h", 0.5, 0.5, 0.0916], ["Fe", "2h", 0.5, 0.5, 0.2975]], "relaxed_in": "r²SCAN", "starting_structure": "a guess, made by putting other elements into a known structure and scaling its cell"}, "values": {"mean_charges_e": {"Zr": 1.23, "Nb": 0.74, "Fe": -1.13}, "charges_of_unlike_sites_e": {"Fe1": -1.24, "Fe2": -0.96, "Fe3": -1.25}, "mean_basin_volumes_Å3": {"Zr": 14.3, "Nb": 15.1, "Fe": 17.1}}, "ground_state": {"method": "r²SCAN", "program": "our DFT code", "energy_above_hull_meV_per_atom": 138, "magnetic_order": "antiferromagnetic"}, "notes_on_the_results": {"notes": ["The remaining notes are on the crystal's structure and ground state.", "In its magnetic order, a distortion strains the crystal by up to 1.0%, which is averaged out in the structure that is given."]}, "run_times": {"this_property": ["Our DFT code, r²SCAN single point with Bader charges (20 atoms, 256 k-points, spin-polarised): 60 s on 16 vCPUs (AMD EPYC)."]}}